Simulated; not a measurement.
{"formula": "PbMoP2O8", "space_group": "C2/c", "property": "orbital make-up of the electronic states", "method": {"name": "r²SCAN+U (U = 2.7 eV on Mo), with Löwdin's projections of the states", "program": "our DFT code", "known_error": "In our tests on eleven compounds of Cr to Ni, VASP's U, which acts on other orbitals than our DFT code's, gave the d states 1 to 9 points more of the valence edge, in one made the lowest empty state another band's, and moved the d states' centre up by up to 0.4 eV and the anion's p down by up to 0.6 in the five where those were compared, while another choice of orbitals often changes a share by 10 to 60% of itself."}, "notes": ["Our DFT code projects the states on free atoms' orbitals, made orthogonal by Löwdin's method, and our own script averages over energy, so counts and shares are approximate.", "A shell's centre is the mean energy of the middle 80% of its filled states, over all its element's atoms, and its marks are the means around their 10% and 90% points. Its count includes its share of the bonds, so a formally empty shell has one too.", "What a shell has below the lowest energy that is counted, as in the 2s bands of N, O and F, is left out, so its count can be short.", "Energies are from the valence-band top, and states are counted down to −12 eV, or −17 for Pb 6s. A shell may have gaps between its marks, so its centre is a mean and needn't be a level. Weight in a distant band can pull a mark far out, and the centre too.", "The U lowers the filled states of the shell that it acts on and raises the empty ones, so these figures depend on its size.", "The shares of the highest filled and the lowest empty state are means over any states that are degenerate with them. Those within 0.3 eV can differ, since a flatter band nearby can outweigh that state.", "The rest of the states lies in shells that aren't named, such as most elements' outer s, or in no orbital, as between the atoms. Most metals' empty p shells aren't projected on, so their neighbours' counts and shares take in part of that weight.", "These states are calculated without spin–orbit coupling, which would split Pb 6p.", "The remaining notes are on the crystal's structure and ground state.", "The gap in r²SCAN+U may be too narrow, but a U on Mo or W can also open a gap in a crystal that is really a metal.", "r²SCAN+U can choose the wrong magnetic order, or give one to a crystal that really has none."], "caution": "The crystal's structure or ground state is in some doubt; see the notes after the results.", "structure": {"cell": {"a": 14.164, "b": 14.269, "c": 6.597, "beta": 102.2}, "sites": [["Pb", "8f", 0.1258, 0.1155, 0.4587], ["Mo", "8f", 0.1332, 0.3582, 0.814], ["P", "8f", 0.1126, 0.4039, 0.3034], ["P", "8f", 0.1269, 0.1345, 0.963], ["O", "4e", 0, 0.4252, 0.25], ["O", "4e", 0, 0.6299, 0.25], ["O", "8f", 0.0447, 0.1342, 0.0824], ["O", "8f", 0.1194, 0.215, 0.8036], ["O", "8f", 0.1276, 0.0444, 0.8372], ["O", "8f", 0.1365, 0.3446, 0.4992], ["O", "8f", 0.1382, 0.3489, 0.1267], ["O", "8f", 0.1596, 0.4992, 0.3327], ["O", "8f", 0.22, 0.1488, 0.1321]], "relaxed_in": "r²SCAN+U (U = 2.7 eV on Mo)", "starting_structure": "a measured one from the Crystallography Open Database"}, "values": {"filled_shells": {"Pb 6s": {"electrons_per_atom": 1.9, "centre_eV": -5.8, "lower_mark_eV": -8.6, "upper_mark_eV": -1.6}, "Pb 6p": {"electrons_per_atom": 0.8, "centre_eV": -4.22, "lower_mark_eV": -7.1, "upper_mark_eV": -1.7}, "Mo 4d": {"electrons_per_atom": 3.7, "centre_eV": -3.84, "lower_mark_eV": -7.8, "upper_mark_eV": -0.2}, "P 3p": {"electrons_per_atom": 1.0, "centre_eV": -6.31, "lower_mark_eV": -8.1, "upper_mark_eV": -3.6}, "O 2p": {"electrons_per_atom": 4.9, "centre_eV": -4.2, "lower_mark_eV": -7.7, "upper_mark_eV": -1.9}}, "shares_within_0.3_eV_of_the_valence_band_top_percent": {"Mo 4d": 61, "O 2p": 34, "P 3p": 1, "Pb 6p": 1, "the rest": 3}, "shares_within_0.3_eV_of_the_conduction_band_bottom_percent": {"Mo 4d": 54, "O 2p": 39, "P 3p": 1, "Pb 6p": 1, "the rest": 5}, "shares_of_the_highest_filled_state_percent": {"Mo 4d": 57, "O 2p": 39, "P 3p": 1, "the rest": 2}, "shares_of_the_lowest_empty_state_percent": {"Mo 4d": 54, "O 2p": 38, "P 3p": 2, "Pb 6p": 1, "the rest": 5}}, "ground_state": {"method": "r²SCAN+U", "program": "our DFT code", "energy_above_hull_meV_per_atom": 0, "magnetic_order": "antiferromagnetic"}, "notes_on_the_results": {"notes": ["The remaining notes are on the crystal's structure and ground state.", "The electrons with a U may settle in several states, and this is the lowest that a search found in this cell."]}, "run_times": {"this_property": ["Our DFT code, r²SCAN+U single point with density of states (96 atoms, 36 k-points, 144-point k-mesh for the density of states, spin-polarised): 14 min on 16 vCPUs (AMD EPYC)."]}}